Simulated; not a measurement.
{"material": "Er₃Si₅ on Cd₂SeTe(001)", "family": "semiconductors under one contact", "design": {"semiconductor": "Cd2SeTe", "face": "(001)", "contact": "Er3Si5"}, "name": "Er₃Si₅ on Cd₂SeTe(001)", "semiconductor": "Cd2SeTe", "semiconductor_face": "(001)", "contact": "Er3Si5", "contact_structure": "AlB₂ type with ordered vacancies", "contact_space_group": "P-62m", "spin": "none, so any magnetic order is left out", "terminating_element": null, "segregated_element": null, "method": "Periodic cells of alternating semiconductor and contact, each with two interfaces and its own orientation of the contact, which takes the strain. The learned potential PET-MAD chose each cell's endings and arrangement. Our DFT code then relaxed all but the semiconductor's middle in r²SCAN (PAW, 480 eV). A barrier joins r²SCAN's Fermi level to the bulk's HSE06 band edges through the electrostatic potential in that middle, with spin–orbit coupling in the valence edge. It and the interface energy are means of the cell's two interfaces. The interface energy is against the bulk semiconductor and the strained contact, whose strain energy is the learned potential's, at the chemical potentials given, which are in the middle of any range that is left free, and against the pure element for any added atoms. That with no reservoir has each cell at the potentials that favour it least, of those that the two crystals allow with the difference between the two mixed elements held as given. A relaxation has settled once its forces are under 0.12 eV/Å and the next step promises under 0.03 eV, or once they are under 0.35 eV/Å and two steps have gained under 0.03 eV.", "check_against_measurements": {"summary": "The calculated electron barriers were compared with 84 published values, for cleanly laid metals and a few silicides on 16 semiconductors, and their difference between two semiconductors under one contact was 0.42 eV off (root mean square), or 0.38 eV without two partly finished cases. Diamond, SiC, GaN and ZnO were then set aside, as their barriers had been 0.6 to 1.2 eV off in separate checks of changing the contact, and on the other eleven it was 0.30 eV off, against 0.58 eV for predicting none, with barriers that were 0.16 eV too low on average, and nearly 0.4 eV on ZnS, ZnTe and CdTe. The difference between two contacts on one III–V crystal was worse than predicting none, and so was that between two nitrides or other such compounds on Si or Ge. On Ge, counting a later comparison, six of the seven contacts that were calculated under 0.35 eV measure 0.49 to 0.60. The ordered alloys, InAs, GaSb, AlSb, AlP, BP, BAs, BeTe, CdSe, the polar faces of CdS, compound contacts on any of these but Si and Ge, hole barriers, interface energies and the effect of changing the face are unchecked.", "properties": {"electron barrier": {"bar": "missed, with an error in a change of 0.42 eV, against a bar of 0.40 and 1.50 for predicting no change, once two partly finished cases are counted", "least_change_taken_as_resolved": "0.45 eV"}}, "failed": {"a barrier's change between two contacts on one III–V crystal": "an error in a change of 0.22 eV, against a bar of 0.40 and 0.17 for predicting no change", "a barrier's change between two nitrides or other such compounds on Si or Ge": "an error in a change of 0.36 eV, against a bar of 0.40 and 0.26 for predicting no change"}}, "known_limit": "Where our DFT code holds a lanthanide's 4f shell in the core, it uses pslibrary's PAW files with an added f projector. That projector was set by agreement with VASP, so a repeat in VASP isn't wholly independent.", "notes": ["the 4f electrons of Er are held in the core, as for a trivalent atom", "every interface is clean and at 0 K; the search lets the outer 3 to 4 Å of each crystal mix, which for a reactive metal can take up most or all of the contact, as that may be only 11 Å thick", "the search is short and can miss the lowest arrangement, and the barriers have no image lowering or band bending", "the k-mesh is shifted to leave out the zone's centre, so states at a band's very edge aren't sampled; a negative barrier means that the Fermi level lies in the band, and its size is rough", "VASP supplied the band edges' small steps from the k-mesh to the true extrema, and the spin–orbit shift", "the learned potential was given Y in place of Er", "the two mixed elements' chemical potentials differ as the energies of formation of CdSe and CdTe do, or as nearly as the contact allows", "Cd₂SeTe is an ordered crystal, which stands for the alloy with equal parts", "a parent compound's calculated gap is 0.2 to 0.4 eV too narrow, so this crystal's is probably narrower than the real alloy's"], "caution": "Some of these results are doubtful; see the notes after them.", "electron_barrier_eV": -0.47, "hole_barrier_eV": 1.57, "hse06_band_gap_eV": 1.1, "interface_energy_J_per_m2": -0.17, "interface_energy_with_no_reservoir_J_per_m2": 0.54, "values_are": "means over the cells", "cells_without_a_result": 0, "barrier_standard_error_eV": 0.15, "barrier_standard_error_is": "from the difference between a cell's two interfaces", "chemical_potentials_against_the_elements_eV": {"Cd": -0.55, "Se": -0.95, "Te": -0.55, "Er": -0.93, "Si": -0.56}, "cells": [{"contact_face": "(10-10)", "contact_strains_percent": [3.1, -2.5], "area_angstrom2": 81.0, "formula": "Cd36Er24Se21Si32Te20", "electron_barrier_eV": -0.47, "hole_barrier_eV": 1.57, "interface_energy_J_per_m2": -0.17, "rough_electron_barriers_at_the_semiconductors_upper_and_lower_faces_from_the_field_in_its_middle_eV": [-0.62, -0.32], "k_mesh": [4, 2, 1], "largest_force_eV_per_angstrom": 0.1, "relaxation_settled": true, "thickest_mixed_layer_angstrom": 2.4, "contact_atoms": 56, "contact_atoms_over_3.6_angstrom_from_the_semiconductors": 37, "structure_from_the_learned_potential": {"lattice_angstrom": [[4.5, 4.501, 0.0], [-9.0, 9.002, 0.0], [2.009, -1.939, 44.588]], "species": ["Si", "Si", "Si", "Er", "Si", "Er", "Si", "Er", "Si", "Si", "Si", "Si", "Si", "Si", "Er", "Er", "Er", "Cd", "Se", "Se", "Cd", "Er", "Se", "Se", "Er", "Cd", "Cd", "Te", "Te", "Te", "Te", "Cd", "Cd", "Cd", "Cd", "Se", "Se", "Se", "Se", "Cd", "Cd", "Cd", "Cd", "Te", "Te", "Te", "Te", "Cd", "Cd", "Cd", "Cd", "Se", "Se", "Se", "Se", "Cd", "Cd", "Cd", "Cd", "Te", "Te", "Te", "Te", "Cd", "Cd", "Cd", "Cd", "Se", "Se", "Se", "Se", "Cd", "Cd", "Cd", "Cd", "Te", "Te", "Te", "Te", "Cd", "Cd", "Cd", "Cd", "Se", "Se", "Se", "Se", "Cd", "Er", "Cd", "Cd", "Cd", "Te", "Te", "Te", "Te", "Se", "Er", "Er", "Er", "Si", "Si", "Si", "Si", "Si", "Si", "Er", "Er", "Er", "Si", "Si", "Si", "Si", "Si", "Si", "Er", "Er", "Er", "Er", "Er", "Er", "Si", "Si", "Si", "Si", "Si", "Si", "Er", "Er", "Er", "Si", "Si", "Si"], "cartesian_positions_angstrom": [[-1.59, 4.093, -19.579], [-7.89, 9.833, -18.776], [-4.9, 6.769, -18.801], [-5.01, 9.686, -18.478], [1.152, 6.857, -18.392], [-2.0, 6.683, -18.442], [-5.027, 12.681, -18.399], [0.988, 3.712, -18.361], [-2.063, 9.626, -18.33], [-1.56, 4.152, -17.115], [-7.44, 10.483, -16.479], [-4.183, 7.234, -16.608], [0.058, 5.866, -16.525], [-5.509, 11.776, -16.26], [3.149, 5.807, -16.3], [0.131, 8.857, -16.35], [-2.556, 12.093, -16.53], [-4.164, 9.605, -15.509], [-1.936, 9.124, -14.051], [-2.511, 4.52, -13.955], [-0.14, 5.935, -13.923], [-3.819, 6.967, -13.753], [-6.26, 8.493, -13.787], [2.47, 4.988, -13.647], [-6.831, 11.249, -13.533], [-2.242, 2.68, -11.96], [-2.233, 10.918, -11.958], [-0.32, 6.781, -11.044], [0.322, 2.351, -11.027], [-4.792, 11.232, -11.093], [-4.247, 6.704, -10.768], [-0.014, 0.023, -9.394], [0.085, 4.609, -9.278], [-4.592, 9.064, -9.24], [0.004, 8.898, -9.151], [-2.302, 9.015, -7.815], [-6.829, 8.995, -7.826], [2.306, 4.524, -7.831], [-2.193, 4.473, -7.818], [-2.25, 6.751, -6.324], [-2.25, 11.252, -6.324], [-6.75, 11.252, -6.324], [2.25, 6.751, -6.324], [0.0, 6.751, -4.631], [-4.5, 6.751, -4.631], [-4.5, 11.252, -4.631], [0.0, 2.25, -4.631], [0.0, 9.002, -2.94], [-4.5, 9.002, -2.94], [0.0, 0.0, -2.94], [0.0, 4.501, -2.94], [-2.25, 9.002, -1.47], [-6.75, 9.002, -1.47], [2.25, 4.501, -1.47], [-2.25, 4.501, -1.47], [-2.25, 6.751, 0.0], [-2.25, 11.252, 0.0], [-6.75, 11.252, 0.0], [2.25, 6.751, 0.0], [0.0, 6.751, 1.693], [-4.5, 6.751, 1.693], [-4.5, 11.252, 1.693], [0.0, 2.25, 1.693], [0.0, 9.002, 3.384], [-4.5, 9.002, 3.384], [0.0, 0.0, 3.384], [0.0, 4.501, 3.384], [-2.25, 9.002, 4.854], [-6.75, 9.002, 4.854], [2.25, 4.501, 4.854], [-2.25, 4.501, 4.854], [-2.25, 6.751, 6.324], [-2.25, 11.252, 6.324], [-6.75, 11.252, 6.324], [2.25, 6.751, 6.324], [0.007, 6.917, 7.961], [-4.526, 6.84, 8.129], [-4.493, 11.099, 8.087], [-0.009, 2.126, 8.022], [3.715, 4.343, 9.45], [-0.119, 4.553, 9.352], [-0.049, 9.093, 9.8], [-4.26, 8.955, 10.024], [-2.136, 4.607, 11.029], [1.801, 4.47, 11.19], [-2.02, 8.558, 11.473], [-5.382, 10.009, 12.206], [-2.208, 2.32, 12.276], [-1.692, 6.331, 13.272], [-3.007, 10.381, 13.451], [2.226, 3.132, 13.696], [-5.919, 8.107, 14.014], [-0.464, 0.939, 14.038], [-3.888, 3.984, 14.101], [0.052, 4.666, 15.185], [-3.222, 7.847, 15.334], [-6.096, 10.419, 15.632], [-2.246, 2.445, 16.221], [-5.336, 5.49, 16.354], [-8.241, 8.474, 16.384], [-3.12, 10.621, 18.099], [-0.125, 7.634, 18.05], [2.887, 4.617, 18.016], [-2.973, 4.782, 18.124], [0.02, 1.789, 18.063], [-5.97, 7.766, 18.207], [-0.058, 4.712, 18.308], [-3.056, 7.695, 18.428], [-6.048, 10.686, 18.396], [-3.762, 10.007, 20.281], [2.24, 4.009, 20.183], [-0.74, 6.988, 20.231], [-5.394, 8.37, 20.451], [0.623, 2.389, 20.244], [-2.38, 5.356, 20.386], [-8.307, 8.472, 20.224], [-2.282, 2.45, 20.187], [-5.295, 5.458, 20.226], [-6.024, 10.75, 22.202], [0.0, 4.742, 22.169], [-2.975, 7.766, 22.189], [-2.956, 10.796, 22.326], [2.967, 4.719, 22.263], [0.068, 7.808, 22.275], [-5.784, 7.949, 22.852], [0.094, 1.853, 22.479], [-2.777, 4.977, 22.833], [-3.84, 12.91, 24.199], [2.153, 6.92, 24.181], [-0.835, 9.894, 24.242], [-4.051, 9.718, 24.208], [2.093, 3.835, 24.281], [-0.981, 6.75, 24.18]]}, "structure_relaxed_in_r2scan": {"lattice_angstrom": [[4.5, 4.501, 0.0], [-9.0, 9.002, 0.0], [1.964, -1.911, 44.318]], "species": ["Si", "Si", "Si", "Er", "Si", "Er", "Si", "Er", "Si", "Si", "Si", "Si", "Si", "Si", "Er", "Er", "Er", "Cd", "Se", "Se", "Cd", "Er", "Se", "Se", "Er", "Cd", "Cd", "Te", "Te", "Te", "Te", "Cd", "Cd", "Cd", "Cd", "Se", "Se", "Se", "Se", "Cd", "Cd", "Cd", "Cd", "Te", "Te", "Te", "Te", "Cd", "Cd", "Cd", "Cd", "Se", "Se", "Se", "Se", "Cd", "Cd", "Cd", "Cd", "Te", "Te", "Te", "Te", "Cd", "Cd", "Cd", "Cd", "Se", "Se", "Se", "Se", "Cd", "Cd", "Cd", "Cd", "Te", "Te", "Te", "Te", "Cd", "Cd", "Cd", "Cd", "Se", "Se", "Se", "Se", "Cd", "Er", "Cd", "Cd", "Cd", "Te", "Te", "Te", "Te", "Se", "Er", "Er", "Er", "Si", "Si", "Si", "Si", "Si", "Si", "Er", "Er", "Er", "Si", "Si", "Si", "Si", "Si", "Si", "Er", "Er", "Er", "Er", "Er", "Er", "Si", "Si", "Si", "Si", "Si", "Si", "Er", "Er", "Er", "Si", "Si", "Si"], "cartesian_positions_angstrom": [[-1.791, 3.798, -19.015], [-7.85, 9.809, -18.745], [-5.002, 6.639, -18.539], [-4.997, 9.607, -18.479], [1.007, 6.704, -18.514], [-2.011, 6.604, -18.493], [-4.967, 12.634, -18.399], [1.01, 3.68, -18.336], [-2.107, 9.511, -18.114], [-1.406, 4.206, -16.729], [-7.456, 10.448, -16.455], [-4.059, 7.267, -16.554], [0.158, 5.933, -16.49], [-5.574, 11.836, -16.299], [3.169, 5.832, -16.512], [0.269, 8.876, -16.425], [-2.547, 12.106, -16.532], [-4.126, 9.696, -15.54], [-1.897, 9.064, -14.048], [-2.632, 4.658, -13.764], [-0.248, 5.98, -13.9], [-3.863, 7.063, -13.736], [-6.295, 8.511, -13.79], [2.379, 5.022, -13.78], [-6.798, 11.295, -13.619], [-2.216, 2.61, -12.045], [-2.25, 10.913, -12.043], [-0.259, 6.794, -10.955], [0.348, 2.341, -11.069], [-4.803, 11.244, -11.117], [-4.3, 6.737, -10.739], [-0.002, 0.029, -9.432], [0.114, 4.564, -9.297], [-4.618, 9.089, -9.252], [0.016, 8.934, -9.136], [-2.31, 9.023, -7.787], [-6.842, 9.005, -7.796], [2.331, 4.518, -7.808], [-2.169, 4.476, -7.789], [-2.25, 6.751, -6.324], [-2.25, 11.252, -6.324], [-6.75, 11.252, -6.324], [2.25, 6.751, -6.324], [0.0, 6.751, -4.631], [-4.5, 6.751, -4.631], [-4.5, 11.252, -4.631], [0.0, 2.25, -4.631], [0.0, 9.002, -2.94], [-4.5, 9.002, -2.94], [0.0, 0.0, -2.94], [0.0, 4.501, -2.94], [-2.25, 9.002, -1.47], [-6.75, 9.002, -1.47], [2.25, 4.501, -1.47], [-2.25, 4.501, -1.47], [-2.25, 6.751, 0.0], [-2.25, 11.252, 0.0], [-6.75, 11.252, 0.0], [2.25, 6.751, 0.0], [0.0, 6.751, 1.693], [-4.5, 6.751, 1.693], [-4.5, 11.252, 1.693], [0.0, 2.25, 1.693], [0.0, 9.002, 3.384], [-4.5, 9.002, 3.384], [0.0, 0.0, 3.384], [0.0, 4.501, 3.384], [-2.25, 9.002, 4.854], [-6.75, 9.002, 4.854], [2.25, 4.501, 4.854], [-2.25, 4.501, 4.854], [-2.25, 6.751, 6.324], [-2.25, 11.252, 6.324], [-6.75, 11.252, 6.324], [2.25, 6.751, 6.324], [0.011, 6.903, 7.953], [-4.521, 6.819, 8.123], [-4.492, 11.096, 8.081], [-0.006, 2.139, 8.017], [3.742, 4.348, 9.465], [-0.08, 4.56, 9.413], [-0.012, 9.069, 9.839], [-4.27, 8.922, 10.061], [-2.106, 4.616, 11.058], [1.853, 4.483, 11.218], [-2.003, 8.52, 11.456], [-5.451, 9.949, 12.179], [-2.195, 2.338, 12.34], [-1.685, 6.347, 13.292], [-3.084, 10.339, 13.481], [2.12, 3.167, 13.82], [-5.988, 8.085, 14.033], [-0.507, 0.948, 14.134], [-3.895, 3.971, 14.125], [-0.003, 4.694, 15.222], [-3.244, 7.787, 15.331], [-6.076, 10.414, 15.654], [-2.277, 2.454, 16.277], [-5.323, 5.463, 16.409], [-8.239, 8.497, 16.441], [-3.122, 10.62, 18.047], [-0.14, 7.623, 18.054], [2.869, 4.597, 17.995], [-2.982, 4.787, 18.155], [-0.008, 1.778, 18.091], [-5.985, 7.756, 18.146], [-0.086, 4.692, 18.341], [-3.073, 7.674, 18.439], [-6.067, 10.661, 18.419], [-3.785, 9.964, 20.207], [2.213, 3.961, 20.157], [-0.806, 6.944, 20.221], [-5.399, 8.328, 20.396], [0.581, 2.345, 20.309], [-2.473, 5.287, 20.493], [-8.309, 8.43, 20.138], [-2.318, 2.417, 20.064], [-5.339, 5.435, 20.097], [-6.011, 10.748, 22.032], [-0.003, 4.751, 22.029], [-2.978, 7.756, 22.08], [-2.923, 10.78, 22.193], [3.015, 4.788, 22.156], [0.267, 8.015, 22.075], [-5.762, 7.964, 22.792], [0.18, 1.947, 22.674], [-2.437, 5.297, 23.565], [-3.862, 12.866, 23.987], [2.147, 6.921, 23.969], [-0.833, 9.898, 24.053], [-4.062, 9.701, 24.015], [1.916, 3.661, 23.976], [-0.794, 6.944, 23.984]]}}], "notes_on_the_results": {"notes": ["in cell 1 the two interfaces together are rich in the semiconductor's anions, as the search could choose among a face's endings and add atoms; a real contact with fewer to draw on could have another barrier", "at electron barriers under 0.14 eV the Fermi level is inside r²SCAN's own conduction band, whose electrons may hold the barrier up", "in its cell the two crystals have mixed, so the interface isn't abrupt: the barrier there is that of the mixed layer found, and not of the contact's own crystal and face, and the interface energy includes the heat of that reaction, as far as this thin cell and short search let it go", "the search could add or remove atoms at the chemical potentials given, as if from a reservoir, and the interface energy includes what that gained; had the two crystals been their only source, with pure elements left over or the alloy's proportions shifted, the same cells would give 0.54 J/m², or less if those elements reacted in turn", "along (001) this ordered alloy is a stack of pure planes, and the search tried only three of each face's four endings, so which parent compound's layer meets the contact, and a surplus of up to a plane, may come from that limit or from only a slight preference"]}, "run_times": ["structure search with the learned potential PET-MAD (133 atoms): 574 s on 16 vCPUs (AMD EPYC).", "r²SCAN relaxation in our DFT code (133 atoms): 365 s on 16 vCPUs (Intel Xeon).", "r²SCAN single point in our DFT code (133 atoms): 3,124 s on 16 vCPUs (Intel Xeon)."]}